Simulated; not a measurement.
{"formula": "BaCa3(CO3)4", "space_group": "R32", "property": "Bader charges", "method": {"name": "r²SCAN, with Bader's analysis of the density", "program": "our DFT code", "known_error": "In our tests on over 100 crystals, our DFT code's and VASP's mean charges of an element differed by 0.01 e in the median, and by about 0.3 e at most, in perchlorates, where our DFT code's match a calculation with all the electrons."}, "notes": ["A Bader charge is not an oxidation state: in a salt it's usually smaller, and in an alloy it also counts how the atoms share the space.", "Our own script averages the atoms' charges, and gives any maximum of the density on a bond between two like atoms of a non-metal or metalloid to those atoms.", "The remaining notes are on the crystal's structure and ground state.", "The gap in r²SCAN is typically 20 to 30% too narrow, by our tests."], "structure": {"cell": {"a": 10.248, "c": 8.893}, "sites": [["Ba", "3a", 0, 0, 0], ["Ca", "9d", 0.5388, 0, 0], ["C", "3b", 0, 0, 0.5], ["C", "9e", 0.4599, 0, 0.5], ["O", "9e", 0.5864, 0, 0.5], ["O", "9e", 0.8742, 0, 0.5], ["O", "18f", 0.003, 0.2089, 0.8165]], "relaxed_in": "r²SCAN", "starting_structure": "a calculated one from the Alexandria database"}, "values": {"mean_charges_e": {"Ba": 1.68, "Ca": 1.67, "C": 2.37, "O": -1.35}, "mean_basin_volumes_Å3": {"Ba": 24.3, "Ca": 12.2, "C": 3.3, "O": 16.3}}, "ground_state": {"method": "r²SCAN", "program": "our DFT code", "energy_above_hull_meV_per_atom": 21, "magnetic_order": "none"}, "run_times": {"this_property": ["Our DFT code, r²SCAN single point with Bader charges (20 atoms, 175 k-points): 35 s on 4 vCPUs (AMD EPYC)."]}}